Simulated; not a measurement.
{"formula": "Ba2Cu2HfS5", "space_group": "C2/m", "property": "lattice thermal conductivity", "of": {"temperature_K": 600}, "method": {"name": "the phonons' Boltzmann equation with three-phonon, four-phonon and isotope scattering, and wave-like tunnelling between branches, on forces from r²SCAN", "program": "The DFT code, phono3py 4.13 and FourPhonon 1.3, with our own scripts for the force constants", "known_error": "In our tests near 300 K, some in PBEsol, crystals that were too anharmonic for this method or had imaginary modes came out at 0.3 to 4 times the measured value."}, "notes": ["The crystal is taken as perfectly ordered, and any mixing of its elements on one kind of site, as in a solid solution, would usually lower the conductivity, and greatly if their masses differ widely.", "Wavevectors q are in the reciprocal axes of the conventional cell.", "The values leave out spin–orbit coupling.", "The remaining notes are on the crystal's structure and ground state.", "r²SCAN puts Cu's and Ag's filled d levels too high, so such a compound's gap is typically 0.6 to 1.1 eV too narrow, and can close."], "caution": "Some of these results are doubtful; see the notes after them.", "values": {"conductivity_W_per_m_K": null}, "structure": {"cell": {"a": 13.672, "b": 3.939, "c": 9.189, "beta": 116.07}, "sites": [["Ba", "4i", 0.1782, 0, 0.702], ["Cu", "4i", 0.4488, 0, 0.7079], ["Hf", "2a", 0, 0, 0], ["S", "2d", 0, 0.5, 0.5], ["S", "4i", 0.1417, 0, 0.2961], ["S", "4i", 0.3918, 0, 0.0536]], "relaxed_in": "r²SCAN", "starting_structure": "a calculated one, made by putting other elements into a structure from the Materials Project or the Crystallography Open Database and relaxing it with the learned potential PET-OMat"}, "ground_state": {"method": "r²SCAN", "program": "dft", "energy_above_hull_meV_per_atom": 0, "magnetic_order": "none"}, "notes_on_the_results": {"notes": ["The conductivity isn't settled, since in displacements as large as thermal motion's at 600 K the cubic forces are 31.4% of the harmonic ones, and we trust force constants of the lattice at rest only up to 30%. The fitted force constants give no imaginary phonon.", "Its phonons' widths are on average 10.3% of their frequencies, where we trust this perturbation theory only up to 8%. The solution itself came to 1.02 W/(m K), as a mean over directions. That and the figures below may be far off, and count as no values. In our tests, crystals that were too anharmonic mostly came out at 0.4 to 0.9 times their measured conductivities, but CuI at 4 times. The force constants were fitted to the forces in 142 randomly displaced supercells, with Born charges found by perturbation theory with r²SCAN.", "By direction, the solution came to 0.80 W/(m K) along a, 1.48 along b and 0.72 along c, and its principal values are 0.71, 0.86 and 1.48. The lowest lies 11° from c.", "The heat capacity is 1.83 MJ/(m³ K). In displacements as large as classical thermal motion's, the cubic forces are 31% of the harmonic ones. The strongest bonds set that figure, which says little of a loosely held atom. Over all the modes, most of which carry little heat, the phonons' widths are on average 10.3% of their frequencies. Four-phonon collisions make 22% of the scattering of those that carry the heat.", "Half of the heat is carried by phonons below 45 cm⁻¹, and nine tenths below 103, in a spectrum that reaches 339. Half is carried by free paths of over 7.6 nm, in modes that hold 1.0% of the heat capacity. Half is carried by phonons that are faster than 2.1 km/s, and half by those that live longer than 3.6 ps. These medians follow whichever modes still carry the heat, so more scattering can raise them. Those figures are of the mean over directions. In the worst one, half of the heat is carried by modes that hold 0.25% of the heat capacity, and the carriers' velocities have a median component that way of 1.5 km/s, and their lifetimes a median of 5.6 ps. In the best, those are 1.3%, 1.6 km/s and 2.7 ps.", "By frequency, in steps of 20 cm⁻¹ from zero, the shares of the heat are 13, 34, 16, 19, 7, 4, 1 and 1%, with 5% above 160. By branch, counted from the lowest at each wavevector, the first 6 carry 21, 20, 20, 9, 5 and 6%, and the other 24 together 19%.", "These are the 8 modes with the largest shares of the heat on this mesh of 1,050 wavevectors, each with its number of equivalent wavevectors, its frequency, speed and lifetime, and their joint share: branch 3 at q = (1/5, 0, 0), ×2, 23 cm⁻¹, 4.2 km/s, 22 ps, 3.0%; branch 3 at q = (0, 0, 1/7), ×2, 23 cm⁻¹, 4.0 km/s, 16 ps, 2.1%; branch 3 at q = (1/5, 1/15, −1/7), ×4, 35 cm⁻¹, 4.2 km/s, 6.5 ps, 1.6%; branch 3 at q = (0, 1/15, 0), ×2, 27 cm⁻¹, 4.7 km/s, 8.2 ps, 1.6%; branch 3 at q = (1/5, 0, −1/7), ×2, 25 cm⁻¹, 4.2 km/s, 11 ps, 1.6%; branch 2 at q = (1/5, 1/15, −1/7), ×4, 22 cm⁻¹, 2.6 km/s, 16 ps, 1.5%; branch 1 at q = (0, 1/15, 0), ×2, 12 cm⁻¹, 2.2 km/s, 34 ps, 1.4%; branch 1 at q = (1/5, 1/15, −1/7), ×4, 18 cm⁻¹, 2.4 km/s, 18 ps, 1.4%. The modes nearest Γ also stand for the longer waves that the mesh misses, so their shares, and those of the lowest frequencies, depend on the mesh. The four-phonon rates are sampled at random, so the lifetime and share of a mode that is scattered mostly that way can be far off.", "It would be 29% higher without four-phonon scattering, the same with one isotope of each element, and 1% lower by relaxation times, which treat every collision as resisting the flow. Tunnelling between modes gives 23% of it, or 0.23 W/(m K), which is left out of the shares of the heat above. Our own correction for the longest sound waves, which phono3py's mesh samples poorly, gives 9% of the conductivity. In grains of 100 nm, whose walls scatter every phonon, it is 0.90 W/(m K), or 88% as much. That includes 0.23 W/(m K) of tunnelling, which was calculated again with the walls' scattering added to the modes' widths. Of the heat in those grains, tunnelling aside, half is carried below 52 cm⁻¹ and nine tenths below 111, and the lowest three branches carry 55%. With tunnelling, the conductivity within such a grain is 0.69 W/(m K) along a, 1.35 along b and 0.62 along c. Tunnelling isn't calculated again for the mean values without four-phonon scattering and with one isotope of each element, but is held at 0.23 W/(m K).", "By the fitted force constants, the lowest optical mode at Γ is 42 cm⁻¹, moving the atoms mostly along b, with 70% of its kinetic energy on Hf, 15% on Cu and 12% on Ba; and the lowest mode of the waves that double the cell, at q = (0, 0, 1/2), is 33 cm⁻¹, moving the atoms mostly along b, with 89% of its kinetic energy on Hf. Under 40 cm⁻¹ the fit can be off by tens of cm⁻¹, and can hide a weak instability. A mode can be low because its atoms are heavy, so these shares needn't show which atom is held most loosely.", "At 600 K its phonons are strongly damped. Heat then also shifts their frequencies, which is left out, and can change the value by a third or more.", "A separate calculation of its harmonic spectrum, by frozen waves, found no imaginary mode at its own wavevectors."]}, "run_times": {"this_property": ["Drawing of randomly displaced supercells: 2 s on 4 vCPUs (AMD EPYC).", "r²SCAN single point, 146 runs: from 10 s (40 atoms, 18 k-points) to 65 s (50 atoms, 40 k-points) on 16 vCPUs (AMD EPYC), summing to 58 min.", "r²SCAN DFPT permittivity and Born charges with their ground state (10 atoms, 200 k-points, further k-points of its own for the field's response): 1.9 min on 16 vCPUs (AMD EPYC).", "phono3py and FourPhonon, phonon Boltzmann transport with three-phonon scattering and randomly sampled four-phonon processes, after a fit of force constants to given forces (10 atoms, 1,050 three-phonon q-points): 7.6 min on 16 vCPUs (AMD EPYC).", "Together these used 18 vCPU-hours."]}}